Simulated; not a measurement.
{"formula": "NiPt2", "space_group": "P2_1/c", "property": "plasma frequency and Fermi velocity", "method": {"name": "r²SCAN", "program": "The DFT code and BoltzTraP2 26.3.1", "known_error": "In our tests on 28 metals, its plasma frequencies missed the measured ones by 13% in the median and were mostly too high, most of all in the magnets Fe and FeSn, at 1.7 and 2.6 times the measured."}, "notes": ["BoltzTraP2 interpolated the bands from 6763 irreducible k-points. The sums over the Fermi surface are at 300 K, without spin–orbit coupling. The plasma frequency is Drude's, unscreened. All electrons are taken to have one mean free path λ, which isn't calculated. Correlations that make electrons heavier are left out.", "These are the figures of the magnetic order that is given, and can change much with that order.", "The remaining notes are on the crystal's structure and ground state.", "r²SCAN can give a metal moments that are too large, or that the real one lacks, and can choose the wrong order."], "caution": "The crystal's structure or ground state is in some doubt; see the notes after the results.", "structure": {"cell": {"a": 6.576, "b": 5.401, "c": 4.744, "beta": 90.73}, "sites": [["Ni", "4e", 0.1658, 0.1256, 0.4205], ["Pt", "4e", 0.1526, 0.6285, 0.4023], ["Pt", "4e", 0.4984, 0.1247, 0.7458]], "relaxed_in": "r²SCAN", "starting_structure": "a calculated one from the Alexandria database"}, "values": {"plasma_frequency_eV": 4.74, "rms_fermi_velocity_1e5_m_per_s": 3.82, "resistivity_times_mean_free_path_1e-16_ohm_m2": 10.2, "lowest_plasma_frequency_eV": 4.3, "highest_plasma_frequency_eV": 5.04, "resistivity_times_mean_free_path_along_best_axis_1e-16_ohm_m2": 9.08, "resistivity_times_mean_free_path_along_worst_axis_1e-16_ohm_m2": 11.9, "spin_polarisation_of_current_percent": 41}, "ground_state": {"method": "r²SCAN", "program": "dft", "energy_above_hull_meV_per_atom": 39, "magnetic_order": "ferromagnetic"}, "notes_on_the_results": {"notes": ["The plasma frequency is 5.04 eV along b, 4.86 at 16° from the normal to the ab plane and 4.30 at 16° from a, with a root mean square of 4.74.", "The resistivity times λ is 9.08 × 10⁻¹⁶ Ω m² along b, 10.0 at 5° from c and 11.9 at 5° from the normal to the bc plane, with a harmonic mean of 10.2.", "The mean plasma frequency is 3.99 eV for the majority spin and 2.57 eV for the minority spin, which add in squares. In these sums the two spins have 0.23 and 0.60 states per eV and atom, with root-mean-square velocities of 6.05 and 2.44 × 10⁵ m/s. With one relaxation time, the current's spin polarisation is 41%, in favour of the majority spin.", "The remaining notes are on the crystal's structure and ground state.", "The crystal lies 39 meV per atom above another structure of this formula, one from Alexandria in space group I4/mmm."]}, "run_times": {"this_property": ["r²SCAN single point with band energies, 38 runs (12 atoms, 576 k-points, spin-polarised): from 39 s (bands at 338 k-points) to 3.8 min (bands at 320 k-points) on 16 vCPUs, summing to 49 min.", "BoltzTraP2, band interpolation and Boltzmann transport, 4 runs (12 atoms): from 16 s (24 bands, 126 irreducible k-points) to 48 s (27 bands, 2,403 irreducible k-points) on 4 vCPUs (AMD EPYC), summing to 1.9 min.", "BoltzTraP2, band interpolation and Boltzmann transport (12 atoms, 27 bands, 6,763 irreducible k-points): 2.1 min on 32 vCPUs (AMD EPYC).", "Together these used 14 vCPU-hours."]}}